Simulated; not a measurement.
{"material": "amorphous Ti₇₁Hf₁₅Zr₁₄ oxide", "family": "optical oxide films and glasses", "design": {"base": "Ti", "second": "Zr", "second_percent": 14, "third": "Hf", "third_percent": 15, "fourth": null, "fourth_percent": 0}, "nominal_atomic_percent": {"Hf": 5.0, "O": 66.67, "Ti": 23.67, "Zr": 4.67}, "method": "One cell of this glass, which learned potentials quenched from the melt and DFT then relaxed. One cell's values scatter about the glass's. Springs kept the hot anions from pairing. So fast a quench leaves more disorder than a real glass has, and the composition may really crystallise or unmix. VASP then calculated the cells in r²SCAN+rVV10 at one k-point, without spin. A cell counts as relaxed if no force is over 0.15 eV/Å. A learned potential proposes how the ions follow a strain or a field, and directions in which it slides are pinned. That can leave one cell's modulus a fifth too high. The moduli are Voigt's averages, an upper bound. Neighbours are counted within 1.32 times the cation's usual distance to its three nearest anions, and their means are over the cations. The mean bond length averages each kind of bond's median. The formation energy is from the elements' crystals and molecules, whose runs had their own cutoff and k-meshes, with no correction. The electrons' responses are plain r²SCAN's. The spectrum is of independent electrons on a finer mesh, with the empty bands raised by HSE06's shift. Tauc's line is fitted where α is 30,000 to 200,000 per cm, and no gap is given where it ends well below the cells' lowest transitions. The index is at 633 nm, from ε∞ in a finite field, with that spectrum's dispersion.", "check_against_measurements": {"summary": "Against measurements on dense films and bulk glasses of oxides and oxynitrides, this method's mean error, and its root-mean-square error in a change, were: density 1% low and 5% (45 cases); Young's modulus 18% low and 21% (29 cases); index 1% high and 3% (34 cases); dielectric constant κ 3% low and 37% (76 cases); Tauc gap 13% low and 23% (31 cases, and 1 with no value). Over amorphous materials of all sorts, they were 1% high and 2% for 50 bond lengths, and 1% high and 13% for 53 coordination numbers. No formation energy or thermal conductivity was compared.", "properties": {"density": {"bar": "met", "least_change_taken_as_resolved": "12%"}, "Young's modulus": {"bar": "missed, with an error in a change of 21% (23% among films), against a bar of 11% and 64% for predicting no change", "least_change_taken_as_resolved": "26%"}, "refractive index": {"bar": "missed, with an error in a change of 4.1% among films, against a bar of 3.5% and 19% for predicting no change", "least_change_taken_as_resolved": "7%"}, "dielectric constant κ": {"bar": "missed, with an error in a change of 37% (45% among films), against a bar of 15% and 90% for predicting no change", "least_change_taken_as_resolved": "57%"}, "Tauc gap": {"bar": "missed, with an error in a change of 23%, against a bar of 9% and 39% for predicting no change", "least_change_taken_as_resolved": "26%"}, "mean bond length": {"bar": "missed, with an error in a change of 2.7% among films, against a bar of 2% and 22% for predicting no change", "least_change_taken_as_resolved": "4%"}, "mean coordination number": {"bar": "missed, with an error in a change of 13% (15% among films), against a bar of 10% and 69% for predicting no change", "least_change_taken_as_resolved": "17%"}}}, "atoms_in_the_cell": {"Hf": 5, "O": 68, "Ti": 24, "Zr": 5}, "density_g_per_cm3": 5.019, "youngs_modulus_gpa": 135.492, "mean_coordination": 5.912, "mean_bond_length_angstrom": 2.006, "formation_energy_ev_per_atom": -3.401, "static_dielectric_constant": 25.701, "refractive_index": 2.335, "tauc_gap_ev": 4.193, "bulk_modulus_gpa": 119.396, "shear_modulus_gpa": 51.68, "electronic_dielectric_constant": 5.162, "hse06_gap_between_levels_at_gamma_ev": 4.196, "failures": [], "structure_from_the_learned_potential": {"cubic_cell_side_angstrom": 10.584, "positions_angstrom": {"Hf": [[4.183, 0.239, 1.307], [1.624, 0.493, 4.309], [6.481, 4.249, 8.659], [10.24, 8.061, 5.757], [5.155, 6.505, 3.361]], "O": [[6.294, 5.237, 4.44], [8.278, 7.22, 5.699], [9.867, 7.279, 7.649], [4.207, 2.179, 6.474], [5.927, 1.994, 8.292], [0.313, 7.559, 9.977], [6.767, 3.427, 2.519], [4.85, 2.002, 2.006], [1.092, 4.215, 0.209], [0.929, 7.323, 1.914], [2.528, 3.851, 5.623], [8.059, 5.176, 7.359], [8.507, 2.045, 3.676], [8.751, 4.332, 0.73], [5.846, 2.162, 4.704], [3.345, 3.849, 0.9], [8.031, 0.265, 9.235], [10.364, 4.37, 5.937], [9.449, 8.045, 3.809], [5.941, 4.2, 6.635], [6.849, 7.599, 2.693], [0.871, 10.328, 8.462], [6.103, 6.759, 7.444], [5.974, 8.133, 0.254], [10.444, 2.274, 7.721], [2.28, 2.806, 8.908], [0.249, 1.882, 5.161], [10.373, 0.189, 3.433], [8.175, 2.998, 9.006], [5.998, 7.784, 5.049], [5.874, 10.38, 6.392], [1.489, 8.953, 4.238], [10.138, 4.709, 8.897], [10.383, 1.482, 10.124], [2.348, 1.342, 0.648], [0.731, 9.659, 1.192], [8.166, 1.498, 6.442], [1.162, 4.618, 3.087], [2.853, 10.455, 2.821], [2.07, 2.314, 3.409], [8.286, 7.981, 9.943], [7.137, 5.876, 9.678], [9.015, 4.808, 3.507], [5.836, 5.708, 1.503], [8.779, 9.6, 1.142], [5.136, 8.933, 8.692], [3.402, 7.608, 3.315], [3.739, 6.212, 10.286], [9.006, 6.789, 1.514], [1.935, 5.616, 8.436], [5.581, 10.22, 2.542], [3.311, 0.51, 8.728], [10.406, 2.682, 1.776], [5.808, 0.3, 10.434], [7.726, 10.256, 4.188], [3.412, 8.897, 0.878], [3.784, 8.592, 6.352], [1.454, 8.177, 6.76], [6.066, 3.295, 10.517], [4.296, 4.536, 3.189], [3.866, 6.079, 5.259], [4.354, 4.076, 8.75], [7.944, 1.563, 1.177], [0.913, 6.596, 4.877], [9.824, 10.023, 6.161], [2.33, 0.236, 6.142], [2.668, 8.266, 8.898], [7.436, 8.78, 7.825]], "Ti": [[5.563, 8.587, 6.826], [6.813, 9.354, 9.591], [9.553, 3.861, 7.458], [6.24, 1.507, 6.417], [4.012, 2.253, 8.2], [7.611, 8.41, 4.109], [10.013, 8.215, 0.798], [9.222, 0.881, 4.842], [2.676, 7.435, 5.143], [5.147, 3.845, 1.599], [8.085, 7.07, 8.292], [6.887, 5.917, 5.992], [8.583, 3.511, 2.394], [7.218, 6.808, 0.785], [2.8, 4.649, 9.739], [7.049, 1.713, 10.131], [2.094, 8.733, 2.377], [9.984, 3.532, 10.329], [1.035, 3.608, 4.796], [1.651, 1.234, 9.59], [2.514, 9.757, 7.531], [1.116, 7.191, 8.454], [4.091, 7.921, 10.051], [1.736, 3.32, 1.865]], "Zr": [[9.937, 0.572, 1.471], [4.518, 3.927, 5.159], [10.356, 6.234, 3.15], [9.591, 0.568, 7.948], [6.585, 1.266, 3.013]]}}, "structure_relaxed_by_dft": {"cubic_cell_side_angstrom": 10.586, "positions_angstrom": {"Hf": [[4.19, 0.235, 1.318], [1.636, 0.487, 4.317], [6.492, 4.238, 8.668], [10.238, 8.082, 5.74], [5.149, 6.512, 3.356]], "O": [[6.275, 5.242, 4.447], [8.287, 7.208, 5.678], [9.867, 7.28, 7.631], [4.213, 2.208, 6.495], [5.95, 2.013, 8.301], [0.318, 7.572, 9.958], [6.771, 3.434, 2.533], [4.862, 1.999, 1.999], [1.095, 4.174, 0.193], [0.927, 7.33, 1.904], [2.53, 3.859, 5.61], [8.065, 5.173, 7.38], [8.506, 2.047, 3.691], [8.751, 4.328, 0.742], [5.839, 2.162, 4.72], [3.352, 3.853, 0.898], [8.009, 0.255, 9.249], [10.377, 4.376, 5.923], [9.447, 8.043, 3.798], [5.962, 4.201, 6.646], [6.852, 7.585, 2.682], [0.87, 10.351, 8.443], [6.111, 6.758, 7.424], [5.965, 8.133, 0.246], [10.448, 2.306, 7.748], [2.288, 2.805, 8.901], [0.259, 1.869, 5.182], [10.373, 0.184, 3.448], [8.197, 2.99, 9.043], [5.992, 7.81, 5.029], [5.876, 10.393, 6.419], [1.476, 8.962, 4.239], [10.122, 4.747, 8.912], [10.367, 1.461, 10.117], [2.342, 1.355, 0.654], [0.73, 9.661, 1.182], [8.173, 1.512, 6.459], [1.16, 4.612, 3.074], [2.853, 10.443, 2.817], [2.057, 2.305, 3.397], [8.293, 7.996, 9.95], [7.152, 5.871, 9.677], [9.016, 4.815, 3.519], [5.819, 5.712, 1.489], [8.773, 9.589, 1.163], [5.132, 8.92, 8.677], [3.396, 7.606, 3.317], [3.708, 6.219, 10.292], [9.01, 6.778, 1.498], [1.945, 5.604, 8.414], [5.582, 10.211, 2.551], [3.314, 0.508, 8.74], [10.39, 2.669, 1.781], [5.779, 0.293, 10.42], [7.731, 10.26, 4.198], [3.403, 8.902, 0.864], [3.786, 8.587, 6.356], [1.449, 8.182, 6.755], [6.079, 3.294, 10.528], [4.298, 4.532, 3.187], [3.871, 6.089, 5.249], [4.369, 4.073, 8.774], [7.925, 1.539, 1.195], [0.911, 6.603, 4.872], [9.82, 10.033, 6.179], [2.373, 0.239, 6.136], [2.661, 8.267, 8.884], [7.444, 8.767, 7.82]], "Ti": [[5.57, 8.579, 6.805], [6.796, 9.347, 9.577], [9.578, 3.887, 7.455], [6.253, 1.518, 6.433], [4.024, 2.253, 8.221], [7.606, 8.412, 4.095], [10.005, 8.223, 0.78], [9.235, 0.874, 4.845], [2.67, 7.444, 5.148], [5.16, 3.856, 1.612], [8.109, 7.065, 8.294], [6.908, 5.905, 5.991], [8.59, 3.511, 2.412], [7.219, 6.811, 0.783], [2.791, 4.641, 9.737], [7.03, 1.699, 10.157], [2.1, 8.731, 2.366], [9.954, 3.524, 10.31], [1.038, 3.602, 4.788], [1.652, 1.236, 9.593], [2.512, 9.763, 7.538], [1.118, 7.18, 8.437], [4.083, 7.921, 10.044], [1.749, 3.314, 1.848]], "Zr": [[9.941, 0.567, 1.477], [4.526, 3.942, 5.17], [10.363, 6.238, 3.139], [9.572, 0.593, 7.967], [6.582, 1.27, 3.032]]}}, "run_times": ["melt and quench on the learned potential PET-MAD-S 1.6 (with VASP's single points, to correct its pressure), 6 runs (99 to 102 atoms): 7,868 to 9,589 s each on 4 vCPUs (AMD EPYC).", "r²SCAN+rVV10 relaxation in VASP, 6 runs (99 to 102 atoms): 378 to 2,210 s each on 16 vCPUs (AMD EPYC, Intel Xeon).", "r²SCAN response to a field in VASP, 4 runs (99 to 102 atoms): 1,128 to 2,112 s each on 16 vCPUs (AMD EPYC, Intel Xeon).", "r²SCAN+rVV10 force constants in VASP, 4 runs (99 to 102 atoms): 619 to 922 s each on 16 vCPUs (AMD EPYC, Intel Xeon).", "r²SCAN+rVV10 elastic constants in VASP, 6 runs (99 to 102 atoms): 902 to 1,599 s each on 16 vCPUs (AMD EPYC, Intel Xeon).", "HSE06 levels in VASP, 4 runs (99 to 102 atoms): 266 to 342 s each on 16 vCPUs (AMD EPYC).", "r²SCAN optical spectrum in VASP, 4 runs (99 to 102 atoms): 601 to 1,171 s each on 16 vCPUs (AMD EPYC)."]}